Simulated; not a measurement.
{"material": "amorphous Ge₄₉Sb₁₅S₃₆", "nominal_atomic_percent": {"Ge": 49.0, "S": 36.0, "Sb": 15.0}, "how_its_cells_were_made": "A learned potential (a NEP) cooled 6 melts of about 100 atoms (starting temperature 1200 K) at 0.7 K/ps, under 0.3 GPa, and another, PET-MAD, annealed them. VASP, in r²SCAN+rVV10 without spin, then relaxed each glass's atoms and volume at 0 K. The melts were cooled under a load, which was chosen to bring six trial glasses near their measured densities. So fast a quench leaves more disorder than a real glass has, and the composition may really crystallise or unmix.", "cell": "Number 3 of 6. One cell's values scatter about the glass's.", "atoms_in_the_cell": {"Ge": 48, "S": 35, "Sb": 14}, "structure": {"method": "A learned potential's quench, last relaxed in r²SCAN+rVV10 by our DFT code.", "cubic_cell_side_angstrom": 13.48, "positions_angstrom": {"Ge": [[10.44, 4.75, 3.63], [7.43, 10.86, 12.92], [13.17, 7.53, 12.72], [4.35, 13.12, 4.56], [6.17, 10.6, 5.0], [13.11, 0.03, 8.25], [5.42, 4.1, 0.87], [12.73, 7.64, 7.54], [8.94, 9.04, 0.19], [11.73, 12.41, 6.26], [9.53, 0.98, 11.22], [9.33, 12.51, 2.0], [9.58, 5.31, 0.44], [11.61, 12.07, 11.69], [2.49, 6.41, 1.08], [5.31, 10.75, 10.33], [1.57, 3.79, 8.05], [9.9, 3.31, 10.43], [2.25, 13.43, 1.38], [4.19, 1.57, 11.67], [11.64, 9.52, 12.41], [12.01, 5.46, 0.06], [8.62, 11.21, 8.13], [11.66, 8.93, 5.72], [6.41, 5.86, 5.0], [2.1, 2.36, 1.98], [3.81, 2.04, 3.72], [0.98, 7.28, 4.31], [8.31, 7.07, 1.53], [11.97, 3.66, 6.8], [0.72, 1.38, 12.37], [4.72, 7.82, 2.59], [0.81, 7.06, 10.56], [8.31, 4.45, 12.01], [9.25, 8.78, 5.26], [4.4, 2.9, 5.91], [9.4, 12.75, 5.26], [7.7, 11.65, 10.46], [1.94, 11.29, 3.37], [3.98, 4.47, 7.73], [12.68, 4.64, 2.33], [13.47, 4.87, 9.73], [2.03, 11.27, 11.84], [3.27, 3.3, 13.45], [2.62, 8.93, 3.5], [8.63, 6.72, 3.95], [1.87, 1.37, 8.32], [5.5, 6.41, 7.32]], "S": [[12.3, 7.58, 3.96], [0.55, 3.93, 5.99], [0.23, 12.81, 11.12], [8.5, 0.53, 3.68], [9.77, 8.47, 11.6], [8.79, 10.75, 4.16], [0.51, 12.05, 1.81], [3.19, 13.04, 12.87], [2.11, 2.06, 10.58], [2.1, 12.57, 5.19], [1.83, 4.96, 12.86], [8.04, 13.1, 7.06], [4.54, 5.84, 3.74], [11.84, 1.98, 8.3], [5.66, 2.47, 2.46], [10.85, 9.87, 1.03], [12.69, 10.77, 4.96], [7.23, 12.43, 0.98], [5.33, 10.06, 12.5], [13.29, 8.81, 9.43], [7.37, 0.35, 10.86], [1.16, 8.26, 0.74], [13.31, 2.45, 2.16], [1.28, 5.39, 3.04], [3.9, 9.27, 5.37], [10.57, 12.94, 9.89], [6.86, 3.01, 12.94], [6.43, 9.13, 3.18], [10.83, 10.79, 7.73], [9.45, 3.58, 1.92], [3.88, 12.09, 2.39], [3.38, 11.84, 9.96], [10.66, 0.13, 13.08], [10.55, 3.07, 5.17], [4.74, 5.52, 10.79]], "Sb": [[4.42, 8.61, 8.78], [2.31, 9.8, 7.23], [12.32, 3.49, 11.73], [11.26, 5.63, 8.46], [7.03, 6.56, 10.89], [4.38, 0.73, 7.52], [6.96, 3.23, 5.23], [7.96, 5.91, 8.22], [1.7, 6.98, 6.84], [7.94, 3.01, 7.99], [7.45, 9.05, 7.15], [5.4, 2.79, 9.27], [5.9, 6.75, 0.46], [3.37, 7.55, 11.26]]}}, "density": {"method": "The volume that VASP's r²SCAN+rVV10 gave after the learned potential's quench.", "known_error": "It was about 4% under the measured density in 32 chalcogenide glasses and films.", "g_per_cm3": 4.28}, "thermal_conductivity": {"method": "Calculated by the harmonic theory of Allen and Feldman, in r²SCAN+rVV10 without spin, by our plane-wave PAW DFT code. That relaxed the cell's atoms again at its volume, to 0.003 eV/Å, and found its force constants by perturbation theory, at 300 eV and Γ. They were interpolated to 4×4×4 wavevectors. The long-ranged forces of the Born charges are left out in this cell, where the filled and empty levels at that k-point, which may be a defect's, lie within 0.5 eV, and the levels there are smeared by 0.05 eV. A mode's diffusivity sums its couplings to the others by the heat flux, and we gave that sum's delta function a Gaussian's standard deviation of 0.52 meV, which is four spacings of the lower half of the modes. The modes have Bose–Einstein statistics, and the structure is frozen at every temperature. Anharmonicity, the long free paths of sound waves, any electrons' heat and a film's interfaces are left out.", "known_error": "It usually reads low, and it failed its check on changes. For about 35 chalcogenide glasses and films at room temperature, it gave a median of about 0.75 of the measured value, and 0.6 to 1.15 for eight in ten. Most bulk selenides read about 0.7, as did Ge₂Sb₂Te₅, the best-measured film, while one laboratory's films and two Te-rich glasses mostly read high. It followed the changes among bulk Ge–Ga–Se glasses, but among like tellurides it did worse than assuming none. Other temperatures are unchecked, and many such glasses soften or crystallise below 600 K.", "at_300_k_w_per_m_k": 0.217, "along_x_y_and_z_at_300_k_w_per_m_k": [0.227, 0.2, 0.225], "by_temperature_w_per_m_k": {"100 K": 0.188, "150 K": 0.204, "200 K": 0.211, "250 K": 0.215, "300 K": 0.217, "400 K": 0.219, "500 K": 0.22, "600 K": 0.221}}, "run_times": ["r²SCAN+rVV10 relaxation, perturbation theory and Allen–Feldman sums in our DFT code (97 atoms): 559 s on 16 vCPUs (AMD EPYC)."]}